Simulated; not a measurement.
{"formula": "WNi6Al", "space_group": "P4/mmm", "property": "plasma frequency and Fermi velocity", "method": {"name": "r²SCAN", "program": "The DFT code and BoltzTraP2 26.3.1", "known_error": "In our tests on 28 metals, its plasma frequencies missed the measured ones by 13% in the median and were mostly too high, most of all in the magnets Fe and FeSn, at 1.7 and 2.6 times the measured."}, "notes": ["BoltzTraP2 interpolated the bands from 216 irreducible k-points. The sums over the Fermi surface are at 300 K, without spin–orbit coupling. The plasma frequency is Drude's, unscreened. All electrons are taken to have one mean free path λ, which isn't calculated. Correlations that make electrons heavier are left out."], "values": {"plasma_frequency_eV": 2.7, "rms_fermi_velocity_1e5_m_per_s": 1.94, "resistivity_times_mean_free_path_1e-16_ohm_m2": 15.7, "lowest_plasma_frequency_eV": 2.14, "highest_plasma_frequency_eV": 2.95, "resistivity_times_mean_free_path_along_best_axis_1e-16_ohm_m2": 12.5, "resistivity_times_mean_free_path_along_worst_axis_1e-16_ohm_m2": 31.6}, "structure": {"cell": {"a": 3.566, "c": 7.106}, "sites": [["W", "1a", 0, 0, 0], ["Ni", "1c", 0.5, 0.5, 0], ["Ni", "1d", 0.5, 0.5, 0.5], ["Ni", "4i", 0, 0.5, 0.2494], ["Al", "1b", 0, 0, 0.5]], "relaxed_in": "r²SCAN", "starting_structure": "a calculated one, made by putting other elements into a structure from the Materials Project or the Crystallography Open Database and relaxing it with the learned potential PET-OMat"}, "ground_state": {"method": "r²SCAN", "program": "dft", "energy_above_hull_meV_per_atom": 24, "magnetic_order": "none"}, "notes_on_the_results": {"notes": ["The plasma frequency is 2.95 eV in the ab plane and 2.14 along c, with a root mean square of 2.70. On their own k-mesh, these sums have 0.84 states per eV and atom at the Fermi level.", "The resistivity times λ is 12.5 × 10⁻¹⁶ Ω m² in the ab plane and 31.6 along c, with a harmonic mean of 15.7."]}, "run_times": {"this_property": ["r²SCAN single point with band energies, 2 runs (8 atoms, 486 k-points): 15 s (bands at 90 k-points) and 17 s (bands at 216 k-points) on 4 vCPUs (AMD EPYC).", "r²SCAN single point with band energies (8 atoms, 486 k-points, bands at 320 k-points): 8 s on 16 vCPUs (AMD EPYC).", "BoltzTraP2, band interpolation and Boltzmann transport, 2 runs (8 atoms): 4 s (7 bands, 90 irreducible k-points) and 5 s (8 bands, 216 irreducible k-points) on 4 vCPUs (AMD EPYC).", "Together these used 4.9 vCPU-minutes."]}}